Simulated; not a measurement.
{"formula": "Ba2CaAg", "space_group": "P4mm", "property": "relaxed structure and formation energy", "method": {"name": "r²SCAN", "program": "dft", "known_error": "On alloys and other crystals with few anions or none in our tests, it missed measured formation enthalpies by 0.05 eV per atom and volumes by 1.5% on average. Its competing phases and elements may have used any of our builds. Put on one zero, their energies agreed within 0.13 meV per atom in nine of ten, but about one magnetic run in fifty ended in another state."}, "notes": ["A learned potential took the relaxation's first steps, and DFT finished it. No distortion of lower symmetry was looked for, except any that an order of spins or orbitals brings, so the crystal may be unstable against one.", "The hull is built from a list of measured and predicted phases of these elements, in the same method. Most of those were relaxed by a learned potential and then loosely by DFT, which in a few left the potential's cell as it was.", "In our tests the cohesive energies of 22 transition metals missed by 0.4 eV per atom on average, and a compound carries its elements' errors in proportion.", "The states at the Fermi level are averaged over about 0.1 eV.", "A label such as Ba1 counts that element's sites, in the structure's order.", "The formation energy is relative to bcc Ba, fcc Ca and fcc Ag."], "caution": "Some of these results are doubtful; see the notes after them.", "values": {"formation_energy_eV_per_atom": -0.12, "energy_above_hull_meV_per_atom": 38, "cohesive_energy_eV_per_atom": 2.38, "band_gap_eV": 0.0, "states_at_fermi_level_per_eV_per_atom": 0.5, "unenhanced_sommerfeld_coefficient_mJ_per_K2_per_mol_of_atoms": 1.19, "density_g_per_cm3": 4.06, "volume_Å3_per_atom": 43.16, "magnetic_order": "none", "list_of_orders": [{"order": "parallel spins", "energy_meV_per_magnetic_atom": -69}, {"order": "another order", "energy_meV_per_magnetic_atom": -28}, {"order": "no moments", "energy_meV_per_magnetic_atom": 0}], "dimensions_of_bonding": 3, "is_polar": true, "nearest_neighbours_Å": {"Ca–Ag": 3.22, "Ba–Ag": 3.56, "Ba–Ba": 4.01}, "neighbours": {"Ba1": "4 Ag at 3.56 Å, 1 Ca at 3.67 Å and 8 Ba (4 at 4.01 and 4 at 4.73 Å)", "Ba2": "8 Ba (4 at 4.01 and 4 at 4.73 Å) and 4 Ca at 4.33 Å", "Ca": "4 Ag at 3.22 Å, 5 Ba (1 at 3.67 and 4 at 4.33 Å) and 4 Ca at 4.01 Å", "Ag": "4 Ca at 3.22 Å and 4 Ba at 3.56 Å"}, "energy_above_that_mixture_meV_per_atom": 38}, "structure": {"cell": {"a": 4.011, "c": 10.73}, "sites": [["Ba", "1a", 0, 0, 0], ["Ba", "1b", 0.5, 0.5, 0.3527], ["Ca", "1a", 0, 0, 0.6578], ["Ag", "1b", 0.5, 0.5, 0.7996]], "relaxed_in": "r²SCAN", "before_relaxation": {"source": "a calculated one from the Alexandria database", "space_group": "P4mm", "cell": {"a": 4.073, "c": 10.311}, "sites": [["Ba", "1a", 0, 0, 0], ["Ba", "1b", 0.5, 0.5, 0.3467], ["Ca", "1a", 0, 0, 0.6444], ["Ag", "1b", 0.5, 0.5, 0.7907]]}}, "notes_on_the_results": {"notes": ["Another structure of this formula, one from Alexandria in space group Cmcm, lies 2 meV per atom below the crystal, which counts as a tie, and its volume is about 3% larger.", "No moments are counted, by the atomic spheres and the net moment, but the run that gives its energy is spin-polarised, which the real crystal may not be. Its spin density's absolute value adds up to 0.35 μB per atom. Other results here may be for a state without spin.", "No state is clearly lower than this one, of those found from five collinear starts. The list's distances and energies, per Ag, are from rougher runs with fewer k-points, on the structure relaxed from parallel spins. With the two compared states relaxed and with the full k-points, the lowest of them lies 0.4 meV per Ag below this state, which is too little to count."]}, "run_times": {"relaxation_and_ground_state": ["The learned potential PET-MAD, first guess at the structure, which DFT may not use (4 atoms): 10 s on 4 vCPUs (AMD EPYC).", "r²SCAN single point, 9 runs: from 8 s (4 atoms, 200 k-points, light settings) to 3.1 min (8 atoms, 100 k-points, spin-polarised, light settings) on 4 vCPUs (Intel Xeon), summing to 7.3 min.", "r²SCAN relaxation, 2 runs (4 atoms, 256 k-points, spin-polarised, 5 steps): 52 to 55 s each on 4 vCPUs (Intel Xeon).", "r²SCAN relaxation, 5 runs: from 11 s (4 atoms, 1,296 k-points, 5 steps) to 6.8 min (8 atoms, 324 k-points, spin-polarised, 8 steps) on 16 vCPUs, summing to 8.6 min.", "r²SCAN single point with band energies, 2 runs (4 atoms, bands at 126 k-points): 23 s (256 k-points) and 38 s (1,296 k-points) on 4 vCPUs (Intel Xeon).", "r²SCAN single point with band energies (4 atoms, 1,296 k-points, bands at 126 k-points, spin-polarised): 50 s on 16 vCPUs (Intel Xeon).", "Together these used 3.2 vCPU-hours."]}}